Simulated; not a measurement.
{"subject": "Segregation of Al to the coincidence interface of Mo(110) with N-terminated WC-type TaN(0001)", "series": ["Guests at the coincidence interface of Mo(110) with N-terminated WC-type TaN(0001), in which the guest changes", "Al at the interfaces of Mo (bcc), in which the other material or the faces that meet changes"], "method": "Plane-wave PAW r²SCAN, at a cutoff of 510 eV, with no spin–orbit coupling, zero-point energy or entropy. The periodic cell has 187 sites and one guest for every 1.05 nm² of the interface, 7.7 Å from its images. Its size is fixed, and its second interface, whose atoms are held, is 12.6 Å away across the Mo. The learned potential PET-MAD proposed forms at the interface from 44 starts. r²SCAN relaxed 7 of those forms, mostly the likeliest to be lowest. The perfect crystal, in a cell of 128 sites, was searched likewise. The starts had the guest both on sites and in holes, and an atom that it replaces goes to the perfect crystal. A guest beside a vacancy wasn't tried, and a large one may lie lower there. Nor was it tried on the sites of the TaN or inside that, where it may lie lower. Relaxations ran to 0.015 eV/Å, looser than the program's default, on 3 k-points with a Gaussian smearing of 0.25 eV. Each energy is a single point on 24 k-points, at a smearing of 0.15 eV, with a search for lower electronic states, extrapolated to no smearing. In those the program solves a few k-points and interpolates to the rest, which isn't its default, and the search's trials take a coarser mesh. The other cells' meshes are about as dense. The other methods are such single points on r²SCAN's lowest structures, scaled to their own volume of Mo: PBEsol (480 eV, lengths × 0.9932) and RPBE (480 eV, lengths × 1.008). Neighbours are an element's atoms up to 1.25 times as far as its nearest. A segregation energy is a form's energy less that of the guest's lowest form in the perfect crystal, so a negative one means that the interface binds it. Whether the guest would dissolve or precipitate isn't tested.", "known_errors": "In our tests on 6 cases at interfaces, twice the area moved the lowest segregation energy by 0.04 eV on average (8% of the mean size, and at most 0.11 eV), and the change in the work of separation by 0.07 eV on average (8% of the mean size, and at most 0.18 eV). Harder searches on other potentials found a form over 0.05 eV lower, in the bulk or at the interface, in none of 20 random cases, and on the faces in 4 of 20. None of those tests had a compound wire or SiO2. ", "lab_check": "Too few measurements could be compared to pass or fail our segregation energies at interfaces. Against the only one, a loosely measured enthalpy at Al's interface with Al₂O₃, r²SCAN bound the guest too weakly, by 57% of the measured size.", "clean_interface": {"method": "r²SCAN", "surface_cells_of_wire_and_partner": [15, 14], "angle_between_their_shortest_lattice_vectors_deg": 0.4, "wire_strain_percent": 0, "partner_principal_strains_percent": [1.4, -0.7], "wire_thickness_A": 12.6, "partner_thickness_A": 10.1, "wire_atoms_in_a_full_layer": 15, "wire_atoms_added_at_the_interface": -1, "wires_outer_layers": [{"atoms": 14, "spacing_from_the_partners_first_layer_A": 1.42}], "pairs_across_the_interface": {"Mo-N": {"shortest_A": 2.14, "within_2.7_A": {"pairs_per_nm2": 39.9, "mean_A": 2.22}}, "Mo-Ta": {"shortest_A": 2.81, "within_3.89_A": {"pairs_per_nm2": 13.3, "mean_A": 2.83}}}, "work_of_separation_J_m2": 5.68, "parted_face": "The faces keep the interface's own arrangement or number of atoms, so they aren't both perfect.", "work_of_adhesion_against_a_perfect_face_J_m2": 5.22, "work_of_parting_one_layer_within_the_wire_J_m2": 5.94, "found_by": "learned potentials' searches over translations and the number of the wire's atoms, with the lowest forms relaxed in r²SCAN. The orientation and termination were chosen, and the interface was kept sharp."}, "in_the_perfect_crystal": [{"form": "in place of Mo", "r²SCAN": {"site_without_the_guest": {"neighbours": "14 Mo at a mean 2.91 Å", "Voronoi_volume_A3": 15.6}, "guest_to_neighbours_A": {"Mo": [2.76, 2.76, 2.76, 2.76, 2.76, 2.76, 2.76, 2.76, 3.11, 3.11, 3.11, 3.11, 3.11, 3.11]}, "guest_Voronoi_volume_A3": 15.9, "largest_move_of_the_host_A": 0.04, "guest_Bader_charge_e": 1.03, "guest_Hirshfeld_moment_muB": 0.0}, "PBEsol": {"guest_Hirshfeld_moment_muB": 0.0}, "RPBE": {"guest_Hirshfeld_moment_muB": 0.0}}], "at_the_interface": [{"form": "in place of Mo, 3.0 Å from the plane", "such_places_per_nm2": 0.95, "r²SCAN": {"site_without_the_guest": {"neighbours": "13 Mo at a mean 2.91 Å", "Voronoi_volume_A3": 16.1}, "guest_to_neighbours_A": {"Mo": [2.69, 2.71, 2.72, 2.72, 2.73, 2.78, 2.79, 2.92, 3.07, 3.1, 3.14, 3.16, 3.26]}, "guest_Voronoi_volume_A3": 16.2, "largest_move_of_the_host_A": 0.1, "guest_Bader_charge_e": 1.04, "guest_Hirshfeld_moment_muB": 0.0, "segregation_energy_eV": -0.12}, "PBEsol": {"guest_Hirshfeld_moment_muB": 0.0}, "RPBE": {"guest_Hirshfeld_moment_muB": 0.0}}, {"form": "in place of Mo, 3.1 Å from the plane", "such_places_per_nm2": 0.95, "r²SCAN": {"site_without_the_guest": {"neighbours": "13 Mo at a mean 2.90 Å", "Voronoi_volume_A3": 15.9}, "guest_to_neighbours_A": {"Mo": [2.68, 2.69, 2.7, 2.71, 2.71, 2.79, 2.81, 2.99, 3.04, 3.05, 3.11, 3.12, 3.3]}, "guest_Voronoi_volume_A3": 16.1, "largest_move_of_the_host_A": 0.08, "guest_Bader_charge_e": 1.04, "guest_Hirshfeld_moment_muB": 0.0, "segregation_energy_eV": -0.11}}, {"form": "in place of Mo, 3.0 Å from the plane", "such_places_per_nm2": 0.95, "r²SCAN": {"site_without_the_guest": {"neighbours": "13 Mo at a mean 2.90 Å", "Voronoi_volume_A3": 15.9}, "guest_to_neighbours_A": {"Mo": [2.67, 2.68, 2.7, 2.71, 2.72, 2.79, 2.82, 2.98, 3.03, 3.05, 3.1, 3.12, 3.3]}, "guest_Voronoi_volume_A3": 16.0, "largest_move_of_the_host_A": 0.15, "guest_Bader_charge_e": 1.03, "guest_Hirshfeld_moment_muB": 0.0, "segregation_energy_eV": -0.02}}, {"form": "in place of Mo, 3.0 Å from the plane (the roomiest site)", "such_places_per_nm2": 0.95, "r²SCAN": {"site_without_the_guest": {"neighbours": "13 Mo at a mean 2.92 Å", "Voronoi_volume_A3": 16.3}, "guest_to_neighbours_A": {"Mo": [2.7, 2.72, 2.73, 2.74, 2.75, 2.77, 2.77, 2.85, 3.09, 3.09, 3.19, 3.23, 3.26]}, "guest_Voronoi_volume_A3": 16.3, "largest_move_of_the_host_A": 0.16, "guest_Bader_charge_e": 1.05, "guest_Hirshfeld_moment_muB": 0.0, "segregation_energy_eV": 0.0}}, {"form": "in place of Mo, 2.9 Å from the plane", "such_places_per_nm2": 0.95, "r²SCAN": {"site_without_the_guest": {"neighbours": "13 Mo at a mean 2.89 Å", "Voronoi_volume_A3": 15.8}, "guest_to_neighbours_A": {"Mo": [2.72, 2.74, 2.74, 2.75, 2.76, 2.78, 2.79, 2.84, 3.02, 3.02, 3.11, 3.12, 3.14], "N": [3.74, 4.4, 4.43]}, "guest_Voronoi_volume_A3": 16.0, "largest_move_of_the_host_A": 0.07, "guest_Bader_charge_e": 0.98, "guest_Hirshfeld_moment_muB": 0.0, "segregation_energy_eV": 0.06}}, {"form": "in place of Mo, 2.9 Å from the plane", "such_places_per_nm2": 0.95, "r²SCAN": {"site_without_the_guest": {"neighbours": "13 Mo at a mean 2.90 Å", "Voronoi_volume_A3": 15.9}, "guest_to_neighbours_A": {"Mo": [2.7, 2.72, 2.76, 2.77, 2.77, 2.79, 2.8, 2.84, 3.01, 3.02, 3.12, 3.14, 3.18]}, "guest_Voronoi_volume_A3": 16.1, "largest_move_of_the_host_A": 0.07, "guest_Bader_charge_e": 0.99, "guest_Hirshfeld_moment_muB": 0.0, "segregation_energy_eV": 0.07}}, {"form": "in place of Mo, 0.7 Å from the plane (the tightest site)", "such_places_per_nm2": 0.95, "r²SCAN": {"site_without_the_guest": {"neighbours": "3 N at a mean 2.22 Å, 10 Mo at a mean 2.95 Å and 1 Ta at a mean 2.83 Å", "Voronoi_volume_A3": 13.5}, "guest_to_neighbours_A": {"N": [2.12, 2.15, 2.19], "Ta": [2.74], "Mo": [2.77, 2.79, 2.88, 2.89, 2.94, 2.96, 3.03, 3.06, 3.13, 3.39]}, "guest_Voronoi_volume_A3": 13.4, "largest_move_of_the_host_A": 0.05, "guest_Bader_charge_e": 1.66, "guest_Hirshfeld_moment_muB": 0.0, "segregation_energy_eV": 0.43}}], "lowest_form": {"segregation_energy_eV": {"r²SCAN": -0.12, "PBEsol": -0.08, "RPBE": -0.1}, "agreement": "The methods agree on the sign. In r²SCAN, PBEsol and RPBE the interface binds the guest. They span 0.04 eV, or 33% of the largest."}, "cohesion": {"method": "The cell is parted between its two materials by 13 Å of vacuum, with a dipole correction, and relaxed. The change in the work of separation is the guest's energy on the faces less that in its lowest form at the interface (Rice and Wang's measure), so a positive one strengthens it and a negative one embrittles it. This is ideal brittle parting, with no plasticity, and it matters only as far as the guest gathers there. r²SCAN relaxed 7 of the potential's forms on the faces. Some places that would also draw an added Mo atom out of the perfect crystal aren't counted for an added guest. The two materials stay joined at the cell's second interface.", "lab_check": "This sort missed its lab check, of the sign of a guest's effect on adhesion. With the guest in the lowest form that counted on either face, r²SCAN (in some cases r²SCAN+rVV10) had the right sign in 12 of 13 cases where it lowers a measured adhesion, and in 6 of 11 where it raises one (3 of 11 before we found values on oxides' faces unsound, and stopped counting them). With the guest kept on the wire's face those were 9 of 13 and 9 of 11. Most of the measurements are loose, and a bare face can be far more reactive than a real one.", "doubts": ["Some of these results are doubtful; see the notes after them."], "with_the_guest_on_the_face_of_the_wire": {"form": "in place of Mo, in the outermost plane of the face of Mo", "r²SCAN": {"site_without_the_guest": {"neighbours": "9 Mo at a mean 2.86 Å"}, "guest_to_neighbours_A": {"Mo": [2.76, 2.8, 2.83, 2.84, 2.87, 2.98, 3.04, 3.06, 3.26, 3.32]}, "largest_move_of_the_host_A": 0.2, "guest_Bader_charge_e": 0.5, "guest_Hirshfeld_moment_muB": 0.0, "change_in_work_function_eV": -0.02, "segregation_energy_eV": -1.04}, "PBEsol": {"guest_Hirshfeld_moment_muB": 0.0}, "RPBE": {"guest_Hirshfeld_moment_muB": 0.0}, "change_in_work_of_separation_eV_per_guest": {"r²SCAN": -0.92, "PBEsol": -0.95, "RPBE": -0.85}}, "with_the_guest_on_the_face_of_the_other_material": {"form": "added, 1.1 Å beyond the outermost plane of the face of TaN", "r²SCAN": {"guest_to_neighbours_A": {"N": [1.84, 1.84, 1.84]}, "largest_move_of_the_host_A": 0.2, "guest_Bader_charge_e": 2.13, "guest_Hirshfeld_moment_muB": 0.26, "change_in_work_function_eV": -0.91}, "PBEsol": {"guest_Hirshfeld_moment_muB": 0.0}, "RPBE": {"guest_Hirshfeld_moment_muB": 0.0}}, "notes_on_the_results": {"doubts": ["So its faces are metastable, and the value of a guest that disturbs them is unsure by up to about 1.5 eV."]}}, "structure": {"about": "The lowest form at the interface, relaxed in r²SCAN, in Å, from the guest outwards. The interface is normal to z.", "cell": [[0.0, 7.718, 0.0], [-13.643, 0.0, 0.0], [0.611, 1.803, 22.695]], "atoms": "Al 0.00 0.00 0.00; Mo -1.34 -0.03 2.33; Mo 2.71 0.04 0.05; Mo 0.87 1.28 -2.24; Mo -0.99 2.53 0.03; Mo 0.87 -2.59 -0.02; Mo -0.96 -1.35 -2.24; Mo -2.79 -0.13 0.05; Mo 1.60 -0.87 2.28; Mo 1.74 -1.28 -2.17; Mo -1.84 1.20 -2.19; Mo 0.69 2.01 2.31; Mo 1.75 2.63 0.02; Mo -1.86 -2.68 0.04; Mo -0.28 -2.88 2.33; N -0.05 -1.19 3.72; N -1.03 1.61 3.73; N 1.94 0.96 3.70; Mo -2.29 2.79 2.34; Mo 3.58 1.27 -2.17; Mo 3.58 -2.53 0.08; Mo -3.69 2.42 0.02; Mo -0.05 -0.02 -4.45; Mo -3.68 -1.37 -2.17; Mo -0.05 -3.90 -2.23; Mo 3.60 1.45 2.30; Mo -3.26 -2.14 2.35; N -2.96 -0.53 3.74; Mo -4.24 0.64 2.33; Mo 2.65 -3.58 2.29; N 2.92 -1.78 3.70; Mo 4.49 -1.33 -2.16; Mo 2.67 -0.05 -4.42; Mo 4.51 2.58 0.10; Mo 2.68 -3.89 -2.20; Mo -2.77 -0.05 -4.41; Mo -0.96 2.56 -4.45; Mo -4.60 1.21 -2.17; Mo 0.86 -2.60 -4.45; Mo 4.58 -1.26 2.31; Mo -2.77 -3.94 -2.20; Ta -1.33 -0.05 5.15; N 0.96 3.71 3.69; Mo -4.59 -2.73 0.04; N -2.01 -3.32 3.76; Mo 1.77 2.54 -4.44; Ta 1.60 -0.65 5.12; Mo 5.41 -0.04 0.10; Mo -1.86 -2.60 -4.44; Mo -5.49 -0.15 0.06; Ta 0.62 2.11 5.13; Ta -0.35 -2.83 5.14; N -3.94 2.23 3.76; N 4.88 0.46 3.74; Mo 3.56 -2.61 -4.39; Mo -3.67 2.50 -4.38; Ta -2.31 2.72 5.16; N 3.91 3.19 3.74; Ta 3.56 1.56 5.13; Ta -3.28 -2.22 5.17; Mo -5.21 3.38 2.33; Ta 2.58 -3.41 5.13; N -0.02 -1.17 6.58; Ta -4.25 0.54 5.17; Mo 4.48 2.51 -4.38; N -4.89 -2.73 3.76; Mo 6.30 1.22 -2.14; Mo -6.17 -1.61 2.33; Mo -6.40 2.45 0.08; N -1.00 1.60 6.59; Mo -4.59 -2.65 -4.37; Mo 0.88 1.25 -6.70; Mo 6.34 -2.66 0.10; Mo -0.95 -1.30 -6.70; Mo -6.43 -1.36 -2.14; N 1.93 1.02 6.57; Mo 5.39 -0.08 -4.37; Ta 4.53 -1.18 5.14; N -5.86 0.01 3.76; Mo 6.50 1.09 2.33; Mo 5.39 -3.90 -2.14; Mo -5.50 -0.09 -4.36; Mo -1.85 1.27 -6.69; Mo 1.79 -1.35 -6.70; Mo 5.54 3.78 2.32; Mo -5.51 -3.94 -2.16; N -2.95 -0.59 6.61; N 5.85 -2.26 3.75; N 2.91 -1.73 6.57; N 0.96 3.78 6.57; Mo 3.60 1.15 -6.66; Mo -3.72 -1.33 -6.65; Mo -0.03 -3.88 -6.69; N -3.93 2.17 6.62; Ta -5.22 3.29 5.17; Mo 6.30 -2.66 -4.35; Mo -4.62 1.22 -6.57; Ta -1.32 -0.06 8.03; Mo -6.42 2.48 -4.34; Mo 4.51 -1.45 -6.63; N -1.97 4.37 6.60; Ta 1.60 -0.62 8.01; N 4.86 0.49 6.59; Mo 2.69 -3.95 -6.68; Mo -2.79 -3.88 -6.69; Ta -6.19 -1.68 5.17; N 6.82 2.74 3.76; N 3.88 3.24 6.58; Ta 0.63 2.14 8.01; Ta 6.48 1.06 5.16; Ta 5.51 3.80 5.16; Ta -0.35 -2.82 8.02; N -4.90 -2.78 6.62; Ta -2.30 2.70 8.04; N -5.87 -0.03 6.62; Ta 3.55 1.60 8.02; Mo 0.02 0.13 -8.95; Ta -3.27 -2.25 8.06; N 5.83 -2.25 6.61; Ta -4.25 0.51 8.07; Mo 6.29 1.11 -6.58; Mo -2.75 0.07 -8.80; Ta 4.53 -1.15 8.03; Mo -6.43 -1.43 -6.56; Mo 0.95 -2.53 -8.95; Mo -1.90 -2.49 -8.83; Mo 2.84 -0.18 -8.94; Mo -0.95 2.74 -8.93; Mo 5.38 -4.04 -6.55; Mo -5.52 -3.97 -6.55; Ta 2.58 4.35 8.01; Mo 1.90 2.49 -8.95; N -0.01 -1.17 9.44; N -0.98 1.59 9.45; N 1.93 1.04 9.44; Mo -3.68 2.58 -8.79; N 6.80 2.72 6.62; N -2.94 -0.60 9.48; N 2.90 -1.71 9.45; Mo 3.72 -2.84 -8.93; Ta -5.22 3.27 8.08; N 0.96 3.79 9.44; Mo 4.66 2.21 -8.91; Mo -5.41 -0.05 -8.78; Ta -6.20 -1.69 8.08; Mo -4.67 -2.63 -8.85; Ta 6.47 1.07 8.06; Ta 5.50 3.82 8.05; Mo 5.59 -0.44 -8.86; N -3.92 2.16 9.49; N 1.31 -0.79 -10.40; N 0.36 1.93 -10.41; N -1.96 4.35 9.46; N -1.53 -0.22 -10.49; N 4.84 0.52 9.48; N 3.87 3.27 9.46; N -0.59 -3.03 -10.43; N 3.20 1.48 -10.38; Ta -1.28 -0.07 10.91; Ta 1.60 -0.63 10.89; N -4.90 -2.79 9.52; Mo -6.35 2.34 -8.77; N -2.50 2.55 -10.51; Ta 0.64 2.12 10.88; Mo 6.31 -2.99 -8.72; N -5.88 -0.03 9.53; N 2.25 -3.52 -10.39; N 4.15 -1.22 -10.38; Ta -0.32 -2.84 10.89; N -3.46 -2.40 -10.49; N 5.82 -2.22 9.49; N -4.42 0.34 -10.49; Ta -2.25 2.69 10.92; Ta 3.52 1.62 10.90; Ta -3.23 -2.25 10.95; Ta -4.23 0.51 10.97; Ta 4.49 -1.11 10.91; N 6.79 2.74 9.51; Ta 2.56 4.35 10.89; N 6.06 1.03 -10.37; N 5.09 -3.94 -10.38; N -6.54 -1.76 -10.31; Ta -5.21 3.27 10.99; N -5.42 -4.60 -10.43; Ta -6.21 -1.66 11.01; Ta 6.44 1.11 10.97; Ta 5.46 3.87 10.93"}, "run_times": ["relaxations with the learned potential PET-MAD, which propose the guest's sites, 3 runs (128 to 187 atoms): 113 to 402 s each on 16 vCPUs (AMD EPYC).", "r²SCAN relaxation, 13 runs (128 to 187 atoms): 151 to 1,286 s each on 8 vCPUs (AMD EPYC, Intel Xeon).", "r²SCAN single point, with a search for lower electronic states, in the DFT code, 3 runs (128 to 187 atoms): 35 to 198 s each on one H200.", "r²SCAN single point, with a search for lower electronic states, in the DFT code (128 atoms): 600 s on 16 vCPUs (AMD EPYC).", "PBEsol stresses of the perfect crystal, for its lattice, in the DFT code (1 atoms): 5 s on 16 vCPUs (AMD EPYC).", "PBEsol single point, with a search for lower electronic states, in the DFT code, 3 runs (128 to 187 atoms): 28 to 43 s each on one H200.", "PBEsol single point, with a search for lower electronic states, in the DFT code (128 atoms): 269 s on 16 vCPUs (AMD EPYC).", "RPBE stresses of the perfect crystal, for its lattice, in the DFT code (1 atoms): 4 s on 16 vCPUs (AMD EPYC).", "RPBE single point, with a search for lower electronic states, in the DFT code, 3 runs (128 to 187 atoms): 29 to 50 s each on one H200.", "RPBE single point, with a search for lower electronic states, in the DFT code (128 atoms): 164 s on 16 vCPUs (AMD EPYC).", "r²SCAN single point, with a search for lower electronic states, in the DFT code, 10 runs (187 to 188 atoms): 57 to 510 s each on one H100.", "PBEsol single point, with a search for lower electronic states, in the DFT code, 4 runs (187 to 188 atoms): 35 to 63 s each on one H100.", "RPBE single point, with a search for lower electronic states, in the DFT code, 4 runs (187 to 188 atoms): 31 to 66 s each on one H100.", "r²SCAN relaxation (187 atoms): 22 s on one H200.", "r²SCAN relaxation, 10 runs (187 to 188 atoms): 24 to 34 s each on one H100."]}